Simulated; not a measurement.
{"material": "amorphous Ta₀.₉B₀.₁O₂.₄ on Si", "family": "amorphous insulators on silicon, germanium and other cubic channels", "design": {"channel": "Si", "host": "Ta", "guest": "B", "share": 0.1, "nitrogen": 0}, "what": "one cell of amorphous Ta₀.₉B₀.₁O₂.₄", "formula": "Ta27B3O72", "method": "Quenched from the melt with the learned potential PET-MAD, which also gave the vibrations, and relaxed with its cell in r²SCAN (our DFT code). The gap with vibrations is from one snapshot, so its difference from the gap at rest is noisy. A gap is at Γ. It passes over one filled level for every 20 anions, and up to as many empty ones that are spread over fewer than ten atoms. The optical permittivity is from r²SCAN in VASP.", "check_against_measurements": {"summary": "This method failed its check, against internal photoemission from one group on 12 channels and photoemission from seven groups on silicon. Between channels, a change in the insulator's conduction edge over the channel's valence edge was 0.68 eV off (root mean square), where 0.5 was allowed and predicting no change gives 0.70. A change of insulator was 0.69 eV off for electrons, against 0.64, and 0.87 for holes, against 0.92. Without silica, both were about twice as far off as predicting no change. Against internal photoemission, the conduction edges of insulators other than silica lay 0.5 eV too low on silicon, on average, and 0.5 eV too high on germanium. Barriers for holes were 0.7 eV too high on average, and Al₂O₃'s and HfO₂'s on silicon 0.9 to 2.3 eV too high. Nine of the alloy channels weren't compared, SiGe among them. The channel's gap, which the barrier for electrons subtracts, is unchecked, as are the density, the permittivity and the bonds.", "properties": {}}, "caveats": ["By our own rule, a cell is partly crystallised if its cations' strongest Bragg peak is over half a perfect crystal's. Glassy ones have 0.15 to 0.4 of it, and some lie between.", "The hybrid's gaps of these glasses can miss those of real films by about 2 eV either way. Silica's is 9.9 eV against a measured 8.9 (Afanas'ev and Stesmans, 2000)."], "quench_ps": 14.1, "partly_crystallised": false, "density_g_cm3": 6.513, "optical_permittivity_zz": 3.903, "gap_ev": {"r2scan": 3.98, "hse06": 5.053, "dielectric_dependent_pbe0": 5.878, "dielectric_dependent_pbe0_with_vibrations": 5.575}, "cations": {"B": {"anions_around": 3.333, "median_bond_angstrom": 1.406}, "Ta": {"anions_around": 5.444, "median_bond_angstrom": 1.945}}, "largest_force_left_ev_angstrom": 0.054, "structure_from_learned_potential": {"lattice_angstrom": [[11.542, 0.0, 0.0], [0.0, 11.542, 0.0], [0.0, 0.0, 11.542]], "sites_fractional": [["O", 0.1565, 0.9901, 0.4418], ["O", 0.933, 0.2148, 0.3094], ["O", 0.6961, 0.5727, 0.774], ["O", 0.1634, 0.3486, 0.6825], ["Ta", 0.7669, 0.9373, 0.7177], ["O", 0.1788, 0.9583, 0.7102], ["O", 0.7454, 0.0992, 0.2689], ["O", 0.3258, 0.9738, 0.2349], ["O", 0.6137, 0.0662, 0.449], ["Ta", 0.0474, 0.0774, 0.3586], ["B", 0.923, 0.7252, 0.6293], ["Ta", 0.1373, 0.3333, 0.8546], ["O", 0.3608, 0.7937, 0.058], ["O", 0.9605, 0.4027, 0.8313], ["Ta", 0.3421, 0.5899, 0.2617], ["O", 0.9345, 0.6785, 0.5236], ["O", 0.0132, 0.7384, 0.7047], ["Ta", 0.8351, 0.2036, 0.1452], ["O", 0.7958, 0.5061, 0.9474], ["O", 0.0087, 0.9343, 0.9296], ["O", 0.2648, 0.151, 0.5719], ["O", 0.9148, 0.9786, 0.3567], ["O", 0.3611, 0.775, 0.7256], ["O", 0.6117, 0.0174, 0.7617], ["Ta", 0.3434, 0.6867, 0.5599], ["O", 0.5725, 0.2315, 0.6285], ["Ta", 0.864, 0.9231, 0.0207], ["Ta", 0.2635, 0.987, 0.5747], ["O", 0.5212, 0.8103, 0.8917], ["O", 0.485, 0.0477, 0.049], ["O", 0.493, 0.3236, 0.4071], ["O", 0.1499, 0.1121, 0.239], ["O", 0.8753, 0.4623, 0.3979], ["O", 0.6778, 0.1978, 0.0979], ["Ta", 0.0589, 0.8782, 0.7874], ["Ta", 0.0382, 0.6882, 0.1583], ["O", 0.2974, 0.2512, 0.361], ["B", 0.3727, 0.355, 0.3916], ["Ta", 0.3256, 0.1454, 0.2384], ["Ta", 0.6049, 0.0579, 0.1592], ["O", 0.3892, 0.0138, 0.8343], ["O", 0.6128, 0.9229, 0.2767], ["Ta", 0.4919, 0.685, 0.0009], ["O", 0.749, 0.2795, 0.4471], ["O", 0.3614, 0.4363, 0.296], ["Ta", 0.6029, 0.2235, 0.4677], ["Ta", 0.2482, 0.6383, 0.8155], ["Ta", 0.8909, 0.259, 0.7792], ["Ta", 0.6289, 0.1885, 0.7749], ["O", 0.7256, 0.3152, 0.7976], ["O", 0.3352, 0.2167, 0.0976], ["O", 0.7926, 0.1124, 0.768], ["O", 0.7457, 0.8024, 0.3884], ["O", 0.1607, 0.7621, 0.873], ["O", 0.8122, 0.761, 0.6644], ["O", 0.2465, 0.0248, 0.0004], ["O", 0.5113, 0.2107, 0.8818], ["O", 0.2739, 0.2469, 0.8771], ["O", 0.9051, 0.789, 0.0981], ["O", 0.7167, 0.6173, 0.2832], ["O", 0.6075, 0.5793, 0.9548], ["O", 0.9619, 0.6693, 0.2953], ["Ta", 0.2601, 0.9049, 0.1046], ["Ta", 0.3732, 0.1334, 0.9483], ["O", 0.1792, 0.5001, 0.8586], ["Ta", 0.6588, 0.6666, 0.6483], ["O", 0.421, 0.972, 0.6106], ["O", 0.712, 0.9611, 0.0742], ["O", 0.1921, 0.6271, 0.2035], ["O", 0.914, 0.066, 0.1], ["O", 0.4273, 0.5872, 0.1219], ["O", 0.5041, 0.6477, 0.592], ["O", 0.9987, 0.567, 0.0613], ["O", 0.3231, 0.3923, 0.5006], ["O", 0.0811, 0.3508, 0.0079], ["O", 0.8718, 0.3678, 0.1563], ["O", 0.3861, 0.6128, 0.8904], ["O", 0.9358, 0.9493, 0.709], ["O", 0.9013, 0.2911, 0.6174], ["O", 0.62, 0.8285, 0.6796], ["Ta", 0.1942, 0.3013, 0.536], ["Ta", 0.4725, 0.8962, 0.7593], ["O", 0.7766, 0.9768, 0.5533], ["O", 0.1192, 0.8366, 0.1427], ["O", 0.0527, 0.1839, 0.4851], ["O", 0.6039, 0.7516, 0.1129], ["Ta", 0.6184, 0.7498, 0.2701], ["O", 0.7222, 0.595, 0.5221], ["Ta", 0.9262, 0.312, 0.451], ["Ta", 0.9252, 0.419, 0.008], ["O", 0.8665, 0.2561, 0.9758], ["B", 0.7025, 0.5496, 0.8938], ["O", 0.4736, 0.6991, 0.3158], ["O", 0.283, 0.827, 0.5137], ["O", 0.7919, 0.8849, 0.8747], ["O", 0.2416, 0.6026, 0.6542], ["Ta", 0.7495, 0.971, 0.3921], ["O", 0.4888, 0.134, 0.2636], ["O", 0.0394, 0.1978, 0.811], ["O", 0.3008, 0.6162, 0.4233], ["Ta", 0.8384, 0.6174, 0.3983], ["O", 0.0731, 0.3898, 0.4591]]}, "structure_after_r2scan": {"lattice_angstrom": [[11.458, 0.003, -0.11], [0.003, 11.487, 0.085], [-0.11, 0.085, 11.76]], "sites_fractional": [["O", 0.1664, 0.9953, 0.4382], ["O", 0.936, 0.2171, 0.3111], ["O", 0.6921, 0.572, 0.7793], ["O", 0.1646, 0.3475, 0.6816], ["Ta", 0.7667, 0.9395, 0.7181], ["O", 0.179, 0.9641, 0.7105], ["O", 0.7479, 0.0982, 0.2675], ["O", 0.3213, 0.9723, 0.2247], ["O", 0.6114, 0.0661, 0.442], ["Ta", 0.0498, 0.0798, 0.3592], ["B", 0.9275, 0.7316, 0.6305], ["Ta", 0.1355, 0.3355, 0.8515], ["O", 0.3628, 0.7941, 0.0562], ["O", 0.9556, 0.4041, 0.8301], ["Ta", 0.3409, 0.589, 0.2645], ["O", 0.9375, 0.6897, 0.5249], ["O", 0.0205, 0.7451, 0.7037], ["Ta", 0.8375, 0.2034, 0.145], ["O", 0.7947, 0.5049, 0.9496], ["O", 0.0075, 0.9362, 0.9296], ["O", 0.2695, 0.1511, 0.576], ["O", 0.9173, 0.9794, 0.3644], ["O", 0.3606, 0.77, 0.7299], ["O", 0.61, 0.0178, 0.7635], ["Ta", 0.3425, 0.6841, 0.5635], ["O", 0.5722, 0.2295, 0.624], ["Ta", 0.8639, 0.9248, 0.0198], ["Ta", 0.2642, 0.9863, 0.5772], ["O", 0.5218, 0.8038, 0.8938], ["O", 0.4855, 0.0504, 0.046], ["O", 0.4938, 0.3202, 0.4017], ["O", 0.1448, 0.1118, 0.2362], ["O", 0.8757, 0.4663, 0.4061], ["O", 0.6777, 0.2014, 0.0994], ["Ta", 0.0615, 0.884, 0.7903], ["Ta", 0.0336, 0.6865, 0.1605], ["O", 0.2982, 0.2448, 0.3579], ["B", 0.3715, 0.3496, 0.3885], ["Ta", 0.3219, 0.144, 0.2336], ["Ta", 0.6066, 0.0597, 0.1579], ["O", 0.3905, 0.0098, 0.8358], ["O", 0.6166, 0.9232, 0.273], ["Ta", 0.4902, 0.6792, 0.0051], ["O", 0.7532, 0.2745, 0.4459], ["O", 0.3552, 0.4337, 0.2962], ["Ta", 0.6047, 0.2226, 0.4668], ["Ta", 0.2463, 0.6419, 0.8123], ["Ta", 0.8894, 0.2634, 0.7705], ["Ta", 0.6256, 0.1895, 0.7711], ["O", 0.7249, 0.3157, 0.7967], ["O", 0.3319, 0.2137, 0.0932], ["O", 0.7908, 0.1156, 0.7605], ["O", 0.7477, 0.8023, 0.3892], ["O", 0.1623, 0.7656, 0.8747], ["O", 0.8161, 0.7618, 0.6689], ["O", 0.2427, 0.0228, 0.9901], ["O", 0.5076, 0.2096, 0.8748], ["O", 0.2733, 0.2502, 0.8767], ["O", 0.9002, 0.7884, 0.0973], ["O", 0.7139, 0.6158, 0.2924], ["O", 0.6024, 0.5713, 0.9561], ["O", 0.9584, 0.6701, 0.2963], ["Ta", 0.2573, 0.9029, 0.096], ["Ta", 0.3722, 0.132, 0.9467], ["O", 0.1724, 0.5032, 0.8509], ["Ta", 0.6628, 0.6674, 0.6531], ["O", 0.422, 0.9642, 0.6128], ["O", 0.7114, 0.964, 0.0707], ["O", 0.1888, 0.6267, 0.2103], ["O", 0.9163, 0.0638, 0.1037], ["O", 0.4261, 0.5862, 0.1276], ["O", 0.5069, 0.6526, 0.5945], ["O", 0.9974, 0.5659, 0.0648], ["O", 0.3265, 0.3866, 0.4966], ["O", 0.0841, 0.3527, 0.003], ["O", 0.8779, 0.367, 0.1561], ["O", 0.3769, 0.6111, 0.8994], ["O", 0.9358, 0.9536, 0.711], ["O", 0.9049, 0.2953, 0.6145], ["O", 0.6223, 0.8292, 0.6857], ["Ta", 0.1962, 0.3006, 0.5389], ["Ta", 0.474, 0.893, 0.7642], ["O", 0.7721, 0.9747, 0.5534], ["O", 0.1173, 0.8326, 0.1356], ["O", 0.0557, 0.1838, 0.4865], ["O", 0.6066, 0.7467, 0.1128], ["Ta", 0.6182, 0.75, 0.2678], ["O", 0.7275, 0.5977, 0.5299], ["Ta", 0.9292, 0.3134, 0.4495], ["Ta", 0.926, 0.4161, 0.0077], ["O", 0.8673, 0.2552, 0.9805], ["B", 0.6986, 0.5465, 0.8964], ["O", 0.4723, 0.7045, 0.3111], ["O", 0.2698, 0.8222, 0.5243], ["O", 0.7906, 0.8902, 0.8739], ["O", 0.2457, 0.5949, 0.6545], ["Ta", 0.7505, 0.9711, 0.3933], ["O", 0.4872, 0.131, 0.2557], ["O", 0.0366, 0.1992, 0.8114], ["O", 0.3121, 0.617, 0.4245], ["Ta", 0.8387, 0.6234, 0.4046], ["O", 0.0769, 0.3913, 0.4574]]}, "run_times": ["r²SCAN and HSE06 on the channel's crystal in our DFT code (8 atoms): 26 s on 16 vCPUs (Intel Xeon).", "melt, quench and vibrations of the glass with PET-MAD, 6 runs (102 atoms): 1,317 to 2,329 s each on 4 vCPUs (AMD EPYC, Intel Xeon).", "r²SCAN relaxation of the glass in our DFT code, 6 runs (102 atoms): 221 to 754 s each on 16 vCPUs (AMD EPYC, Intel Xeon).", "levels of the glass in our DFT code, once with HSE06 and twice with dielectric-dependent PBE0, 6 runs (102 atoms): 272 to 365 s each on 16 vCPUs (AMD EPYC, Intel Xeon).", "melt and quench of the insulator on the channel with PET-MAD, 10 runs (213 atoms): 473 to 894 s each on 16 vCPUs (Intel Xeon).", "r²SCAN relaxation of the stack in our DFT code, 10 runs (213 atoms): 121 to 299 s each on 16 vCPUs (AMD EPYC, Intel Xeon)."]}